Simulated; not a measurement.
{"formula": "Pb2ZrTiO6", "space_group": "R3m", "property": "a dopant's or impurity's charge states, levels and formation energy", "of": {"defect": "Ce on Zr's site"}, "series": ["Guests on Zr's site in Pb2ZrTiO6 (R3m)", "Ce on Zr's site in different crystals"], "results": {"r²SCAN": {"method": {"name": "r²SCAN supercell at one k-point, searched from several starting structures in PBEsol, corrected for its size, and set against HSE06's band edges", "program": "VASP 6.6.1 for the supercells and the alignment of the band edges, and our DFT code for the host's permittivities, gap in HSE06 and competing phases, with our own scripts for the search, the relaxations and the size correction", "known_error": "Levels of a 4f shell weren't checked against measurement. In r²SCAN, Eu's lay 1.1 and 2.9 eV nearer the valence band, in two crystals, than an empirical model of spectra puts them. Formation energies were checked only for 8 interstitial 3d metals in Si, and were 0.43 eV (16%) from measured ones on average, and mostly too low.", "formation_energies": "They are VASP's, and aren't shifted to our DFT code's, since no repeat in that code gave one. Only one of the host's elements is set by our DFT code's formation energy of the host. VASP's PAW files here are lighter, and on 247 binary compounds such files' formation energies differed from our DFT code's by 2% on average, but by up to 0.6 eV an ion in oxides."}, "values": {"stable_charges": null, "transition_levels": null, "formation_energy_with_fermi_level_at_valence_band_top_eV": null, "formation_energy_with_fermi_level_in_mid_gap_eV": null}}, "HSE06": {"method": {"name": "HSE06 supercell at one k-point, with the atoms relaxed from where r²SCAN left them after a search in PBEsol, and also from where the other hybrid did, and corrected for its size", "program": "Our DFT code, after the semilocal runs in VASP 6.6.1, with our own scripts for the search, the relaxations and the size correction", "known_error": "Levels of a 4f shell weren't checked against measurement. In r²SCAN, Eu's lay 1.1 and 2.9 eV nearer the valence band, in two crystals, than an empirical model of spectra puts them."}, "values": {"stable_charges": null, "transition_levels": null}}, "DD-RSH-CAM": {"method": {"name": "DD-RSH-CAM supercell at one k-point, with the atoms relaxed from where r²SCAN left them after a search in PBEsol, and also from where the other hybrid did, and corrected for its size", "program": "Our DFT code, after the semilocal runs in VASP 6.6.1, with our own scripts for the search, the relaxations and the size correction", "known_error": "Levels of a 4f shell weren't checked against measurement. In r²SCAN, Eu's lay 1.1 and 2.9 eV nearer the valence band, in two crystals, than an empirical model of spectra puts them."}, "values": {"stable_charges": null, "transition_levels": null}}}, "agreement": "No functional gave this defect settled charges or levels, so there are none to compare.", "explaining_quantities": {"about": "These are for the first supercell, and the charges that came out stable, except those whose energy is only an estimate. Each functional relaxes from the last one's structure, and stops once it's predicted to gain under 8 meV more (16 in r²SCAN, after its first step), so distances may be a few hundredths of an Å off its own minimum, or still the last one's. One k-point can split bonds that should be equal, by as much as 6% for a soft centre in a narrow gap, and so a splitting of that size doesn't show a real distortion. A guest's move off its site may be false too. Orbitals are Kohn–Sham ones at the supercell's one k-point, which misses the band edges, and count from that functional's own valence-band top with no correction for the cell's charge, so they aren't transition levels. The nearest atoms needn't all be bonded.", "host_band_edges_on_r²SCAN's_structure_with_the_mean_potentials_aligned": {"r²SCAN": {"valence_band_top_eV": 0.0, "conduction_band_bottom_eV": 2.99}, "HSE06": {"valence_band_top_eV": -0.43, "conduction_band_bottom_eV": 3.45}}, "r²SCAN": {"moments_and_shares": "within VASP's atomic spheres", "nearest_atoms_of_the_replaced_atom_Å": {"O": [2.02, 2.02, 2.02, 2.19, 2.19, 2.2]}, "by_charge": {"+4": {"is_settled": false, "nearest_atoms_Å": {"O": [2.09, 2.16, 2.17, 2.23, 2.38, 2.38]}, "guest_off_its_site_Å": 0.16, "largest_move_of_a_host_atom_Å": 1.79, "the_cell's_moment_μB": 0, "highest_filled_orbital": {"eV": -0.1, "percent_on_the_guest": 1}, "lowest_empty_orbital": {"eV": 1.49, "percent_on_the_guest": 9}}, "0": {"is_settled": false, "nearest_atoms_Å": {"O": [2.14, 2.16, 2.18, 2.21, 2.28, 2.33]}, "guest_off_its_site_Å": 0.15, "largest_move_of_a_host_atom_Å": 0.28, "the_cell's_moment_μB": 0, "highest_filled_orbital": {"eV": -0.24, "percent_on_the_guest": 1}, "lowest_empty_orbital": {"eV": 1.97, "percent_on_the_guest": 99}}, "-1": {"is_settled": false, "nearest_atoms_Å": {"O": [2.22, 2.22, 2.24, 2.34, 2.34, 2.35]}, "guest_off_its_site_Å": 0.02, "largest_move_of_a_host_atom_Å": 0.38, "the_cell's_moment_μB": 1, "moment_on_the_guest_μB": 0.81, "highest_filled_orbital": {"eV": 3.02, "percent_on_the_guest": 84}, "lowest_empty_orbital": {"eV": 3.11, "percent_on_the_guest": 11}}, "-2": {"is_settled": false, "nearest_atoms_Å": {"O": [2.2, 2.22, 2.28, 2.31, 2.33, 2.36]}, "guest_off_its_site_Å": 0.05, "largest_move_of_a_host_atom_Å": 0.42, "the_cell's_moment_μB": 2, "moment_on_the_guest_μB": 0.82, "highest_filled_orbital": {"eV": 3.09, "percent_on_the_guest": 68}, "lowest_empty_orbital": {"eV": 3.25, "percent_on_the_guest": 6}}}}, "HSE06": {"moments_and_shares": "Hirshfeld's and Voronoi's, in our DFT code", "nearest_atoms_of_the_replaced_atom_Å": {"O": [2.0, 2.01, 2.01, 2.21, 2.21, 2.22]}, "by_charge": {"+4": {"is_settled": false, "nearest_atoms_Å": {"O": [2.08, 2.13, 2.15, 2.24, 2.36, 2.38]}, "guest_off_its_site_Å": 0.19, "largest_move_of_a_host_atom_Å": 1.77, "the_cell's_moment_μB": 0, "highest_filled_orbital": {"eV": -0.14, "percent_on_the_guest": 0}, "lowest_empty_orbital": {"eV": 2.42, "percent_on_the_guest": 2}}, "0": {"is_settled": false, "nearest_atoms_Å": {"O": [2.12, 2.13, 2.16, 2.23, 2.29, 2.35]}, "guest_off_its_site_Å": 0.14, "largest_move_of_a_host_atom_Å": 0.32, "the_cell's_moment_μB": 0, "highest_filled_orbital": {"eV": -0.29, "percent_on_the_guest": 0}, "lowest_empty_orbital": {"eV": 3.5, "percent_on_the_guest": 92}}, "-1": {"is_settled": false, "nearest_atoms_Å": {"O": [2.23, 2.23, 2.24, 2.37, 2.38, 2.38]}, "guest_off_its_site_Å": 0.04, "largest_move_of_a_host_atom_Å": 0.34, "the_cell's_moment_μB": 1, "moment_on_the_guest_μB": 0.99, "highest_filled_orbital": {"eV": 2.14, "percent_on_the_guest": 95}, "lowest_empty_orbital": {"eV": 4.11, "percent_on_the_guest": 2}}, "-2": {"is_settled": false, "nearest_atoms_Å": {"O": [2.19, 2.22, 2.29, 2.32, 2.34, 2.44]}, "guest_off_its_site_Å": 0.13, "largest_move_of_a_host_atom_Å": 0.39, "the_cell's_moment_μB": 2, "moment_on_the_guest_μB": 0.99, "highest_filled_orbital": {"eV": 2.49, "percent_on_the_guest": 3}, "lowest_empty_orbital": {"eV": 4.18, "percent_on_the_guest": 1}}}}, "DD-RSH-CAM": {"moments_and_shares": "Hirshfeld's and Voronoi's, in our DFT code", "nearest_atoms_of_the_replaced_atom_Å": {"O": [2.0, 2.0, 2.01, 2.22, 2.22, 2.23]}, "by_charge": {"+4": {"is_settled": false, "nearest_atoms_Å": {"O": [2.08, 2.09, 2.16, 2.24, 2.37, 2.39]}, "guest_off_its_site_Å": 0.24, "largest_move_of_a_host_atom_Å": 1.77, "the_cell's_moment_μB": 0, "highest_filled_orbital": {"eV": -0.16, "percent_on_the_guest": 0}, "lowest_empty_orbital": {"eV": 3.03, "percent_on_the_guest": 1}}, "0": {"is_settled": false, "nearest_atoms_Å": {"O": [2.11, 2.14, 2.15, 2.23, 2.3, 2.36]}, "guest_off_its_site_Å": 0.12, "largest_move_of_a_host_atom_Å": 0.34, "the_cell's_moment_μB": 0, "highest_filled_orbital": {"eV": -0.28, "percent_on_the_guest": 0}, "lowest_empty_orbital": {"eV": 4.78, "percent_on_the_guest": 5}}, "-1": {"is_settled": false, "nearest_atoms_Å": {"O": [2.22, 2.22, 2.23, 2.39, 2.4, 2.4]}, "guest_off_its_site_Å": 0.05, "largest_move_of_a_host_atom_Å": 0.27, "the_cell's_moment_μB": 1, "moment_on_the_guest_μB": 0.99, "highest_filled_orbital": {"eV": 1.0, "percent_on_the_guest": 95}, "lowest_empty_orbital": {"eV": 4.76, "percent_on_the_guest": 2}}, "-2": {"is_settled": false, "nearest_atoms_Å": {"O": [2.17, 2.21, 2.29, 2.33, 2.36, 2.48]}, "guest_off_its_site_Å": 0.14, "largest_move_of_a_host_atom_Å": 0.34, "the_cell's_moment_μB": 2, "moment_on_the_guest_μB": 1.0, "highest_filled_orbital": {"eV": 1.71, "percent_on_the_guest": 0}, "lowest_empty_orbital": {"eV": 4.88, "percent_on_the_guest": 1}}}}}, "structure": {"host": {"relaxed_in": "r²SCAN", "relaxed_by": "our DFT code", "cell": {"a": 5.734, "c": 14.243}, "sites": [["Pb", "3a", 0, 0, 0], ["Pb", "3a", 0, 0, 0.4975], ["Zr", "3a", 0, 0, 0.7297], ["Ti", "3a", 0, 0, 0.2297], ["O", "9b", 0.1667, 0.8333, 0.2936], ["O", "9b", 0.1768, 0.8232, 0.7988]], "starting_structure": "a calculated one from the Materials Project"}, "defect_in_r²SCAN": {"supercell_vectors_Å": [[5.734, -6.621, -4.748], [-2.867, 8.276, -4.748], [5.734, 6.621, 4.748]], "the_16_nearest_atoms_from_the_guest_by_charge_Å": {"+4, not settled": [["O", -1.46, -0.93, 1.17], ["O", -0.16, 1.84, 1.12], ["O", -1.23, 0.96, -1.5], ["O", 0.49, -1.65, -1.42], ["O", 1.75, 1.15, -1.13], ["O", 2.31, 0.56, 0.07], ["Pb", 0.17, 3.29, -0.99], ["Pb", -2.81, 1.59, 1.36], ["Pb", -2.97, -1.63, -0.96], ["Pb", 0.28, 0.16, -3.62], ["Pb", 0.23, -0.08, 3.7], ["Pb", 3.14, -1.68, -1.16], ["Pb", 0.23, -3.49, 1.33], ["Ti", -2.72, -1.63, 2.44], ["Ti", 0.24, -3.17, -2.44], ["Ti", -2.77, 1.66, -2.4]], "0, not settled": [["O", -1.52, -0.96, 1.17], ["O", 1.68, -0.88, 1.04], ["O", 0.36, 1.85, 1.11], ["O", -1.26, 0.95, -1.55], ["O", 0.28, -1.73, -1.45], ["O", 1.68, 0.74, -1.44], ["Pb", 0.35, 0.1, -3.39], ["Pb", 2.83, -1.67, -0.96], ["Pb", -2.98, -1.73, -0.91], ["Pb", 0.31, 3.43, -0.94], ["Pb", 2.83, 1.64, 1.45], ["Pb", 0.31, -3.41, 1.4], ["Pb", -2.99, 1.69, 1.4], ["Pb", 0.25, -0.08, 3.84], ["Ti", -2.75, 1.66, -2.39], ["Ti", -2.73, -1.69, 2.44]], "-1, not settled": [["O", 1.51, -1.23, 1.07], ["O", 0.21, 1.95, 1.04], ["O", -1.85, -0.69, 1.06], ["O", 1.61, 0.6, -1.58], ["O", -0.32, -1.73, -1.55], ["O", -1.38, 1.09, -1.57], ["Pb", 0.03, 0.03, -3.39], ["Pb", -2.93, -1.67, -0.94], ["Pb", 2.93, -1.7, -0.94], ["Pb", 0.01, 3.41, -0.96], ["Pb", -2.88, 1.68, 1.41], ["Pb", 0.04, -3.37, 1.4], ["Pb", 2.93, 1.72, 1.38], ["Pb", 0.01, -0.02, 3.83], ["Ti", 2.86, -1.64, 2.36], ["Ti", 0.0, 3.32, 2.35]], "-2, not settled": [["O", 1.42, -1.23, 1.15], ["O", -0.12, 1.93, 1.1], ["O", -1.91, -0.65, 1.05], ["O", 1.58, 0.58, -1.58], ["O", -0.45, -1.7, -1.53], ["O", -1.41, 1.09, -1.55], ["Pb", -0.1, 0.05, -3.36], ["Pb", -2.93, -1.65, -0.93], ["Pb", 2.93, -1.73, -0.93], ["Pb", -2.78, 1.67, 1.42], ["Pb", -0.14, 3.42, -0.93], ["Pb", 0.05, -3.37, 1.43], ["Pb", 2.96, 1.73, 1.41], ["Pb", 0.03, 0.01, 3.83], ["Ti", 2.83, -1.64, 2.38], ["Ti", 2.83, 1.69, -2.4]]}}}, "notes": {"on all the methods": ["Charges from +4 to −2 were calculated, in a supercell of 60 atoms whose images lie 10.0 Å apart. There, at one mean-value k-point, away from Γ, VASP relaxed 38 defect structures with PBEsol, and then, with r²SCAN, the best at each charge that the defect held. A relaxation stops, often at its first step in the second functional, once it is predicted to gain under 4 meV more in the first or 8 meV in the second (16 after its first step), and that gain is counted. One that runs out of steps may have up to 50 meV left. The size correction (after Kumagai and Oba) uses a static permittivity of 30 to 177 by axis.", "An electron that might trap itself beside it wasn't sought.", "This Ce has no valence electron left to give once the defect's charge is 0, so at +4 the further holes are on the host's atoms.", "Only the nearest neighbours are listed, so longer bonds may be left out.", "Every value leaves out spin–orbit coupling, which in r²SCAN narrows the host's gap by 0.03 eV (1%).", "The host was relaxed with its symmetry kept. On a coarser k-mesh that both codes took, VASP's gap with the supercell's PAW files differs from our DFT code's in HSE06 by −0.056 eV (−1.4%), and in DD-RSH-CAM by +0.013 eV (+0.3%). The conduction-band bottom is set by our DFT code's gap, so depths below it from VASP's cells would change by as much against VASP's own.", "DD-RSH-CAM's share of exact exchange comes from the electronic permittivity in r²SCAN, and wasn't made self-consistent. Fitted to the screening in the random-phase approximation on r²SCAN's bands, its inverse range is 1.40 Å⁻¹.", "The search can miss a lower structure. In the quickest 59 settled defects of a random sample, twelve further random starting structures at each charge that they held lowered the least energy at some Fermi level by over 0.1 eV in 8, in r²SCAN's first supercell, and by up to 1.3 eV (26% of that gap). This record's search had no such random structures.", "To scale any error here, 0.1 eV is 2.6% of this crystal's gap in HSE06. The tests and other runs of ours that the methods' notes cite mostly used earlier builds of the programs."], "on r²SCAN": ["The band edges are HSE06's, by our DFT code, 3.9 eV apart, with the top placed by VASP. Aligned by the mean electrostatic potential, HSE06's valence-band top lies 0.43 eV below r²SCAN's, and its conduction-band bottom 0.46 eV above r²SCAN's, whose gap is 2.99 eV with the supercell's settings. Unless it is said below, a deep level stays put while those edges move, so its depth changes by that edge's shift.", "The defect's levels aren't settled, since at a charge of +4 and +2 a rearrangement reached the far half of the cell. Started from the same rearrangement, the perfect supercell gains nothing that matters in PBEsol, so the rearrangement is the defect's own, and reaches too far for this cell.", "The study goes on without counting those runs of the defect, so none of the numbers below is settled. As the Fermi level rises through the gap, the defect's charge goes from +4 to 0, then −1, then −2. (+4/0) isn't settled: at a charge of +3, its electron might trap itself in so polar a crystal, and no distortion that would trap it was calculated. Whatever that state's energy, the charges +4 and +2 cross 0.77 eV above the valence-band top and 3.11 eV below the conduction-band bottom. The charge of 0 may not be stable at all, since the state at a charge of +3 may lie lower. (0/−1) lies 2.80 eV above the valence-band top and 1.08 eV below the conduction-band bottom. (−1/−2) lies 3.55 eV above the valence-band top and 0.33 eV below the conduction-band bottom.", "At a charge of 0, it has 6 O at 2.14 to 2.33 Å, where Zr had 6 O at 2.01 to 2.21 Å. At a charge of −1, with one unpaired electron and 79% of the atoms' spin on one Ce, it has 6 O at 2.22 to 2.35 Å, where Zr had 6 O at 2.01 to 2.21 Å. At a charge of −2, with two unpaired electrons and 39% of the atoms' spin on one Ce, it has 6 O at 2.20 to 2.36 Å, where Zr had 6 O at 2.01 to 2.21 Å. At a charge of +4, it has 6 O at 2.09 to 2.38 Å, where Zr had 6 O at 2.01 to 2.21 Å, and one O atom has moved 1.8 Å off its site, and two O have formed a bond of 1.45 Å.", "Formation energy, not settled: 1.01 eV with the Fermi level in mid-gap (−1.01 eV at the valence-band top and −0.40 eV at the conduction-band bottom), under the conditions of growth that favour the defect most, with chemical potentials, counted from the elements at 0 K, of −8.97 eV for Ce and −9.04 eV for Zr, in equilibrium with solid CeO₂ from the Materials Project and solid ZrO₂ from the Materials Project. Where the energy is below zero, the defect would form until it had moved the Fermi level. These energies put the crystal 31 meV per atom above its competing phases of other formulas, so it is taken as level with them, which narrows the chemical potentials' range or fixes them.", "At a charge of −1 the defect can capture a hole from the valence-band top, which frees 2.80 eV. Its luminescence isn't settled, since its levels aren't, so these numbers are only for information. The atoms then move, by 4.1 amu^½ Å in mass-weighted distance, and give 0.62 eV to phonons, so the emission peaks at 2.18 eV. Of that relaxation, 0.28 eV is the correction for the cell's size, mostly for the ions' polarisation beyond it. The motion and its forces are only those within the cell. By the forces that set off that motion, the phonons' mean energy is 85 meV, and so the Huang–Rhys factor is 7.3. That makes the band 0.54 eV wide at half its height in the cold, and 0.56 eV at 300 K. The two states' parabolas cross 1.9 eV up, which is the classical barrier to capture without light. Any error in HSE06's gap passes into these energies.", "At a charge of +4 and +2 at least one starting structure didn't settle, or moved atoms too far out for this cell, and is left out. Where Ce has a partly filled d or f shell, its levels are less sure, since r²SCAN misplaces such a shell. Spin–orbit coupling is left out, though it is strong in the f shell of Ce.", "These further numbers aren't settled. States at a charge of +4 and +2 aren't counted, since a rearrangement reached the far half of the cell. A state at a charge of +3 isn't counted, since this method can't put a further, loosely held hole on the same footing as the trapped first one. If they are counted, then by r²SCAN's own states, at +4, +3, +2, +1, 0, −1 and −2, without the trapped one, (+4/0) lies 0.80 eV above the valence-band top, the metastable (+4/+3) lies 1.64 eV below the conduction-band bottom and the uncounted state at a charge of +2 misses being stable by 0.19 eV.", "The chemical potentials rest on energies at 0 K in r²SCAN, by our DFT code, of the elements, the host and any competing phases, each relaxed within its symmetry and searched for lower magnetic states in small cells. Those phases were picked from lists of known and predicted crystals by earlier calculations and learned potentials' estimates, so one may have been missed. Unmeasured cells that seem to be only the host with a little of the guest weren't counted.", "The formation energy depends only on the difference between the two chemical potentials, and other pairs may give the same."], "on HSE06": ["The defect's levels aren't settled, since at a charge of +4 and +2 a rearrangement reached the far half of the cell. Started from the same rearrangement, the perfect supercell gains nothing that matters in PBEsol, so the rearrangement is the defect's own, and reaches too far for this cell. The study goes on without counting those runs of the defect, so none of the numbers below is settled.", "Our DFT code then relaxed the perfect cell and eleven of the defect's structures in HSE06, on the same lattice. The perfect cell's atoms moved by up to 0.04 Å, which gained 0.07 eV, and the defect's structures were given the same moves beforehand. The valence-band top and the gap of 3.92 eV are HSE06's by our DFT code for the crystal's own cell, whose atoms were relaxed likewise, but on a k-mesh and with its symmetry kept. That widened the gap by 0.04 eV.", "At each structure's end our DFT code searched for a lower electronic state, with the net spin free. The atoms were held in that search, so it can miss a state that is lower only once they have moved. For the states that count it found none more than 0.03 eV lower.", "At a charge of −1 the defect was also relaxed from the structure and spin that it has in DD-RSH-CAM, which gave no clearly lower state that it holds tightly.", "As the Fermi level rises through the gap, the defect's charge goes from +4 to 0, then −1, then −2. (+4/0) isn't settled: at a charge of +3, its electron might trap itself in so polar a crystal, and no distortion that would trap it was calculated. Whatever that state's energy, the charges +4 and +2 cross 0.70 eV above the valence-band top and 3.22 eV below the conduction-band bottom. The charge of 0 may not be stable at all, since the state at a charge of +3 may lie lower. (0/−1) lies 2.58 eV above the valence-band top and 1.34 eV below the conduction-band bottom. (−1/−2) lies 3.38 eV above the valence-band top and 0.54 eV below the conduction-band bottom.", "Counting from the valence-band top, the study from r²SCAN's energies, in HSE06's gap of 3.88 eV on r²SCAN's structure, has (+4/0) unsettled at 0.51 eV; (0/−1) at 2.80 eV; (−1/−2) at 3.55 eV.", "At a charge of 0, it has 6 O at 2.12 to 2.35 Å, where Zr had 6 O at 2.00 to 2.23 Å. At a charge of −1, with one unpaired electron and 97% of the atoms' spin on one Ce, it has 6 O at 2.23 to 2.38 Å, where Zr had 6 O at 2.00 to 2.23 Å. At a charge of −2, with two unpaired electrons and 90% of the atoms' spin on one Ce and one Ti, it has 6 O at 2.19 to 2.44 Å, where Zr had 6 O at 2.00 to 2.23 Å. At a charge of +4, it has 6 O at 2.08 to 2.38 Å, where Zr had 6 O at 2.00 to 2.23 Å, and one O atom has moved 1.8 Å off its site, and two O have formed a bond of 1.42 Å.", "The defect's own relaxation in HSE06 gained 0.12 eV at +4, 0.10 eV at +2, 0.06 eV at +1, 0.06 eV at 0, 0.16 eV at −1 and 0.60 eV at −2.", "At a charge of −1 the defect can capture a hole from the valence-band top, which frees 2.58 eV. Its luminescence isn't settled, since its levels aren't, so these numbers are only for information. The atoms then move, by 5.2 amu^½ Å in mass-weighted distance, and give 1.09 eV to phonons, so the emission peaks at 1.49 eV. Of that relaxation, 0.32 eV is the correction for the cell's size, mostly for the ions' polarisation beyond it. The motion and its forces are only those within the cell. By the forces that set off that motion, the phonons' mean energy is 81 meV, and so the Huang–Rhys factor is 13. That makes the band 0.70 eV wide at half its height in the cold, and 0.73 eV at 300 K. The two states' parabolas cross 0.51 eV up, which is the classical barrier to capture without light. Any error in HSE06's gap passes into these energies.", "At a charge of +4 and +2 at least one starting structure didn't settle, or moved atoms too far out for this cell, and is left out. Where Ce has a partly filled d or f shell, its levels are less sure, since its starting structures and spins come from semilocal functionals, and a hybrid too can misplace such a shell. Spin–orbit coupling is left out, though it is strong in the f shell of Ce.", "These further numbers aren't settled. States at a charge of +4 and +2 aren't counted, since a rearrangement reached the far half of the cell before the hybrid's own relaxation. A state at a charge of +3 isn't counted, since a carrier is held only weakly or loosely, and a distortion that wasn't calculated might trap it. If they are counted, then by HSE06's own states, at +4, +3, +2, +1, 0, −1 and −2, (+4/0) lies 0.74 eV above the valence-band top, the metastable (+4/+3) lies 1.89 eV above the valence-band top, the uncounted state at a charge of +2 misses being stable by 0.36 eV and the uncounted state at a charge of +3 misses being stable by 1.16 eV."], "on DD-RSH-CAM": ["The defect's levels aren't settled, since at a charge of +4 and +2 a rearrangement reached the far half of the cell. Started from the same rearrangement, the perfect supercell gains nothing that matters in PBEsol, so the rearrangement is the defect's own, and reaches too far for this cell. The study goes on without counting those runs of the defect, so none of the numbers below is settled.", "Our DFT code then relaxed the perfect cell and eleven of the defect's structures in DD-RSH-CAM, on the same lattice. The perfect cell's atoms moved by up to 0.06 Å, which gained 0.17 eV, and the defect's structures were given the same moves beforehand. The valence-band top and the gap of 4.42 eV are DD-RSH-CAM's by our DFT code for the crystal's own cell, whose atoms were relaxed likewise, but on a k-mesh and with its symmetry kept. That widened the gap by 0.05 eV. DD-RSH-CAM's share of exact exchange falls from 100% at short range to 16% at long range, which is the inverse of the crystal's electronic permittivity, and is half way between at 0.3 Å. Where a band edge is made of d levels whose shell isn't full, DD-RSH-CAM's gap can be far too wide: by 1 to 3 eV in the monoxides from MnO to NiO (Liu et al., 2020, J. Phys.: Condens. Matter 32, 015502). In our tests it is 0.7 eV too wide in TiO₂, whose shell is empty, and in LiCoO₂, whose cobalt has no moment, it is 6.5 eV where HSE06 gives 4.2.", "At each structure's end our DFT code searched for a lower electronic state, with the net spin free. The atoms were held in that search, so it can miss a state that is lower only once they have moved. For the states that count it found none more than 0.03 eV lower.", "At a charge of −1 the defect was also relaxed from the structure and spin that it has in HSE06, which gave no clearly lower state that it holds tightly.", "As the Fermi level rises through the gap, the defect's charge goes from +4 to 0, then −1, then −2. (+4/0) lies 0.73 eV above the valence-band top and 3.69 eV below the conduction-band bottom. It takes more than one electron at once (negative U), and there the charge +3 lies 0.24 eV higher, +2 lies 0.30 eV higher and +1 lies 0.43 eV higher. (0/−1) lies 2.92 eV above the valence-band top and 1.50 eV below the conduction-band bottom. (−1/−2) lies 3.44 eV above the valence-band top and 0.97 eV below the conduction-band bottom.", "Counting from the valence-band top, the study from r²SCAN's energies, in HSE06's gap of 3.9 eV, has (+4/0) unsettled at 0.51 eV; (0/−1) at 2.80 eV; (−1/−2) at 3.55 eV. That puts (0/−1) 1.08 eV and (−1/−2) 0.33 eV below HSE06's conduction-band bottom.", "At a charge of 0, it has 6 O at 2.11 to 2.36 Å, where Zr had 6 O at 1.99 to 2.24 Å. At a charge of −1, with one unpaired electron and 98% of the atoms' spin on one Ce, it has 6 O at 2.22 to 2.40 Å, where Zr had 6 O at 1.99 to 2.24 Å. At a charge of −2, with two unpaired electrons and 92% of the atoms' spin on one Ce and one Ti, it has 6 O at 2.17 to 2.48 Å, where Zr had 6 O at 1.99 to 2.24 Å. At a charge of +4, it has 6 O at 2.08 to 2.39 Å, where Zr had 6 O at 1.99 to 2.24 Å, and one O atom has moved 1.8 Å off its site, and two O have formed a bond of 1.41 Å.", "The defect's own relaxation in DD-RSH-CAM gained 0.31 eV at +4, 0.53 eV at +3, 0.23 eV at +2, 0.22 eV at +1, 0.11 eV at 0, 0.44 eV at −1 and 1.03 eV at −2.", "At a charge of −1 the defect can capture a hole from the valence-band top, which frees 2.92 eV. Its luminescence isn't settled, since its levels aren't, so these numbers are only for information. The atoms then move, by 3.9 amu^½ Å in mass-weighted distance, and give 1.16 eV to phonons, so the emission peaks at 1.76 eV. Of that relaxation, 0.34 eV is the correction for the cell's size, mostly for the ions' polarisation beyond it. The motion and its forces are only those within the cell. By the forces that set off that motion, the phonons' mean energy is 85 meV, and so the Huang–Rhys factor is 14. That makes the band 0.74 eV wide at half its height in the cold, and 0.77 eV at 300 K. The two states' parabolas cross 0.66 eV up, which is the classical barrier to capture without light. Any error in DD-RSH-CAM's gap passes into these energies.", "At a charge of +4 and +2 at least one starting structure didn't settle, or moved atoms too far out for this cell, and is left out. Where Ce has a partly filled d or f shell, its levels are less sure, since its starting structures and spins come from semilocal functionals, and a hybrid too can misplace such a shell. Spin–orbit coupling is left out, though it is strong in the f shell of Ce.", "These further numbers aren't settled. States at a charge of +4 and +2 aren't counted, since a rearrangement reached the far half of the cell before the hybrid's own relaxation. If they are counted, then by DD-RSH-CAM's own states, at +4, +3, +2, +1, 0, −1 and −2, (+4/0) lies 0.89 eV above the valence-band top, and the uncounted state at a charge of +2 misses being stable by 0.41 eV."]}, "run_times": ["HSE06 single point, with a search for lower states, in our DFT code, 2 runs (60 atoms): 232 to 458 s each on 8 vCPUs (AMD EPYC, Intel Xeon).", "HSE06 relaxation, with a search for lower states, in our DFT code, 14 runs (60 atoms): 218 to 7,099 s each on 8 vCPUs (AMD EPYC, Intel Xeon).", "HSE06 band edges of the host in our DFT code (10 atoms): 26 s on 16 vCPUs (AMD EPYC).", "HSE06 relaxation of the host's own cell in our DFT code (10 atoms): 149 s on 8 vCPUs (Intel Xeon).", "HSE06 band edges of the host in our DFT code (10 atoms): 80 s on 8 vCPUs (Intel Xeon).", "DD-RSH-CAM single point, with a search for lower states, in our DFT code, 2 runs (60 atoms): 274 to 562 s each on 8 vCPUs (AMD EPYC, Intel Xeon).", "DD-RSH-CAM relaxation, with a search for lower states, in our DFT code, 14 runs (60 atoms): 348 to 14,342 s each on 8 vCPUs (AMD EPYC, Intel Xeon).", "DD-RSH-CAM band edges of the host in our DFT code (10 atoms): 46 s on 16 vCPUs (AMD EPYC).", "DD-RSH-CAM relaxation of the host's own cell in our DFT code (10 atoms): 126 s on 8 vCPUs (AMD EPYC).", "DD-RSH-CAM band edges of the host in our DFT code (10 atoms): 94 s on 8 vCPUs (AMD EPYC)."]}